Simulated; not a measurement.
{"material": "amorphous SiO₂/largely crystalline HfO₂ with an oxide layer of 75% C and 25% Dy", "family": "dipole layers between amorphous silica and largely crystalline hafnia", "design": {"dopant": "Dy", "codopant": "C", "share": 75}, "added_cations_1e14_per_cm2": {"C": 5.44, "Dy": 1.81}, "method": "Learned potentials made this structure. NEP89 quenched the two films, and PET-MAD relaxed them, and then, with every mass set to 25 u, melted the middle of the stack at 5000 K, held it at 3200 K for 4.5 ps, cooled it to 1400 K in 9 ps and then to 100 K, and relaxed it. r²SCAN in our DFT code at 500 eV (PAW, Γ point, dipole correction) then relaxed it for up to 12 steps, towards 0.12 eV/Å. Atoms tagged 0 stayed where the potentials put them, and those tagged 2 moved as one body. The undoped stacks' and crystalline oxides' values were calculated beforehand in our DFT code, with the same PAW files. A threshold shift is the vacuum step of a blank, which is the same stack with a layer of HfO₂, less this stack's. The learned potential is poor for open 4f shells, so it melted Y in place of Dy, and only the DFT relaxation tells the two apart. There Dy is trivalent, with its 4f electrons held in the core, so their levels are left out of the gap. In trials with C alone, no chain of bonds joined the silica to the hafnia in 12 of 16 cells. The shift of such a cell is that of two separate faces with the oxide between them, and not of a bonded gate stack. About half of the carbon was free CO₂.", "check_against_measurements": "This method missed its check: for six elements, differences between mean shifts were 0.32 V off, where 0.25 was allowed and predicting no change gives 0.44. That supports a large change's direction, and not its size. The other quantities are unchecked. No measured shift was compared for C. Measured with Dy alone, in other stacks: about −0.25 V from a 1 nm cap, of which an unknown share reached the interface (Van Elshocht et al., Journal of Vacuum Science and Technology B 27, 209, 2009).", "limits": "There is no silicon channel, gate metal or fixed charge, and the layer was put at the interface by hand. The potentials have no explicit long-range electrostatics. PET-MAD's energies favour large dipoles more than r²SCAN's do, so it probably exaggerates differences between layers. The slab's free faces can set its gap. The melt's height is fixed by an assumed volume for each oxide, which the added thickness mostly repeats.", "note": "This is one small glass. Its step scatters from glass to glass by 0.6 to 1.2 V, depending on the layer, so only the mean of many is a prediction. A state's shares are as our DFT code divides it among the atoms, and another division would give other shares.", "caution": "Some of these results are doubtful; see the notes after them.", "zero_of_the_shifts": "The blank only adds HfO₂ to HfO₂, which should shift nothing, yet its vacuum step lies 0.26 ± 0.05 V from that of the stack with no layer, for an unknown cause. So the zero of these shifts is unsure by about that much, and those from the blank were mostly more negative than the measured ones.", "r2SCAN": {"vacuum_step_hafnia_less_silica_eV": -2.889, "slab_gap_eV": 0.964, "highest_filled_state_shares": {"Si": 0.1, "O": 0.77, "Hf": 0.0, "Dy": 0.0, "C": 0.13}, "lowest_empty_state_shares": {"Si": 0.0, "O": 0.96, "Hf": 0.04, "Dy": 0.0, "C": 0.0}, "threshold_shift_V": 1.345, "largest_force_left_eV_per_angstrom": 4.897, "dopants": {"C": {"effective_coordination_number": 2.1, "oxygen_bond_angstrom": 1.211, "share_of_its_oxygens_on_Si": 0.08, "share_of_its_oxygens_on_Hf": 0.15}, "Dy": {"effective_coordination_number": 4.51, "oxygen_bond_angstrom": 2.199, "share_of_its_oxygens_on_Si": 0.09, "share_of_its_oxygens_on_Hf": 0.82}}, "Si_O_Si_bridges": 46, "oxygens_on_one_Si": 3, "O_O_bonds": 1}, "structure_from_the_learned_potentials": {"cell_angstrom": [10.5, 10.5, 30.0], "elements": "Si O Si Si Si O O O O Si O O Si O O O O O Si O O Si O O Si Si O Si O Si O O O O Si O O Si O Si O O O Si Si O Si Si Si O Si O O O Si O O O O O O O O Si O O O O O Si O O Hf O Hf O O O O O O Hf O O O Hf Hf O Hf O O Hf Hf Hf O O Hf O Hf O O Hf Hf Hf O Hf O O O Hf O O Hf Hf Hf O O O O O O Hf O O Hf O O O O O O O O O O Hf O O Hf Hf O O O O O O O Dy O O C O O O C O C Dy O O C O O O C C O", "tags": "00001001110001000001110011011001110110111000011011000011100110111100100022121212221221212222211121112112212222112212212112211122222111111211111111111111111111111111111", "positions_angstrom": [[8.664, 9.329, 6.248], [10.185, 8.838, 6.187], [7.684, 6.596, 6.101], [7.259, 2.282, 8.527], [7.863, 9.43, 12.856], [2.057, 10.131, 6.169], [5.978, 1.662, 7.733], [2.587, 5.661, 11.334], [4.522, 7.389, 11.926], [2.778, 2.368, 9.1], [9.453, 3.037, 5.254], [3.985, 9.291, 7.644], [4.941, 5.082, 6.274], [9.986, 10.416, 9.481], [10.035, 4.465, 7.503], [1.264, 8.725, 8.233], [8.048, 9.364, 7.768], [1.68, 3.224, 8.3], [7.469, 8.053, 8.568], [3.465, 9.7, 12.507], [3.586, 7.302, 9.482], [1.834, 9.764, 12.298], [6.226, 5.941, 5.758], [8.746, 0.332, 5.638], [5.244, 4.349, 9.195], [3.908, 6.396, 10.817], [8.416, 2.32, 7.412], [9.066, 0.795, 10.52], [4.152, 3.166, 9.316], [5.539, 1.998, 6.187], [4.389, 0.881, 5.917], [0.231, 6.229, 12.364], [8.846, 8.131, 12.758], [7.784, 1.399, 9.749], [3.386, 0.126, 6.958], [2.175, 1.946, 10.514], [0.509, 4.961, 9.957], [2.026, 5.938, 6.122], [8.478, 10.419, 11.716], [4.793, 8.987, 11.846], [6.737, 3.713, 9.092], [6.88, 1.986, 5.265], [7.811, 8.13, 5.5], [4.512, 8.522, 8.945], [0.859, 4.606, 8.417], [10.03, 1.967, 11.058], [1.036, 2.114, 11.651], [1.22, 8.806, 6.611], [1.059, 5.145, 11.503], [5.074, 5.322, 10.46], [9.922, 4.499, 5.874], [8.8, 5.603, 5.479], [1.813, 5.718, 7.722], [5.887, 7.891, 8.427], [10.279, 7.524, 13.305], [1.076, 3.652, 12.202], [5.538, 9.277, 16.131], [4.932, 5.23, 7.878], [3.539, 5.602, 5.656], [1.534, 9.352, 10.733], [1.333, 0.807, 12.6], [0.9, 5.006, 5.358], [4.835, 9.448, 10.255], [0.436, 9.109, 9.581], [9.92, 7.858, 9.983], [7.523, 1.246, 16.951], [4.967, 3.49, 5.963], [1.839, 7.519, 5.868], [0.961, 8.701, 13.159], [8.409, 1.913, 5.84], [7.998, 6.759, 7.716], [3.024, 1.074, 8.202], [6.314, 5.22, 23.22], [7.425, 3.47, 22.93], [4.892, 10.43, 20.505], [10.147, 10.468, 22.732], [0.542, 3.758, 18.78], [7.756, 1.721, 24.744], [5.855, 7.12, 18.847], [4.947, 1.717, 24.696], [10.146, 3.463, 22.728], [3.649, 10.467, 24.319], [8.156, 8.601, 17.434], [2.177, 10.466, 22.927], [7.427, 10.472, 22.93], [4.581, 8.001, 17.251], [1.062, 1.717, 23.209], [5.807, 5.317, 21.021], [1.064, 8.717, 23.211], [2.505, 8.718, 24.741], [2.504, 1.72, 24.735], [8.901, 3.467, 24.317], [1.064, 5.216, 23.21], [10.184, 3.288, 20.437], [9.29, 1.461, 19.827], [0.953, 8.606, 21.078], [6.314, 8.721, 23.218], [8.251, 6.694, 20.024], [10.121, 7.085, 20.594], [8.342, 3.888, 19.916], [4.898, 10.47, 22.736], [4.74, 7.128, 20.68], [1.933, 5.15, 18.974], [8.901, 10.47, 24.318], [7.758, 5.218, 24.746], [2.352, 8.67, 19.254], [10.199, 1.718, 24.688], [4.948, 5.219, 24.694], [2.176, 6.967, 22.928], [6.311, 1.72, 23.219], [5.887, 1.954, 13.484], [3.057, 4.179, 20.21], [3.65, 6.966, 24.32], [3.647, 3.467, 24.319], [0.026, 0.059, 20.486], [10.144, 6.966, 22.728], [4.948, 8.717, 24.691], [2.651, 8.092, 17.316], [2.504, 5.217, 24.74], [9.114, 9.045, 20.287], [6.175, 1.704, 21.119], [8.904, 6.968, 24.319], [7.758, 8.724, 24.745], [0.92, 1.769, 21.174], [4.707, 3.234, 20.559], [6.198, 8.604, 21.097], [4.896, 6.968, 22.735], [10.199, 5.215, 24.685], [4.896, 3.468, 22.736], [2.176, 3.469, 22.923], [10.2, 8.713, 24.687], [0.516, 6.895, 18.777], [1.184, 10.234, 18.981], [6.567, 10.358, 19.208], [3.591, 8.868, 21.035], [7.34, 10.02, 16.21], [0.565, 5.266, 21.012], [7.426, 6.971, 22.935], [7.441, 8.579, 19.38], [7.109, 5.228, 19.083], [3.08, 6.738, 19.696], [4.204, 3.2, 12.494], [5.841, 3.593, 18.926], [3.427, 4.71, 15.104], [3.821, 1.497, 20.132], [2.896, 5.02, 17.242], [8.062, 5.562, 17.447], [7.355, 1.907, 18.994], [0.332, 2.481, 15.469], [10.08, 7.102, 14.816], [7.386, 4.716, 13.112], [4.57, 6.175, 16.339], [7.965, 10.019, 14.336], [6.26, 9.241, 12.485], [3.626, 5.272, 16.163], [6.905, 5.3, 13.989], [1.209, 9.9, 16.062], [9.618, 6.885, 16.872], [8.179, 6.634, 10.669], [0.21, 9.386, 16.374], [5.037, 2.579, 13.003], [2.16, 10.446, 15.707], [7.859, 4.107, 12.244], [4.251, 9.336, 18.795], [0.274, 3.585, 15.787], [8.586, 7.552, 10.018], [0.198, 4.703, 16.091]]}, "structure_after_r2SCAN": {"cell_angstrom": [10.5, 10.5, 30.0], "elements": "Si O Si Si Si O O O O Si O O Si O O O O O Si O O Si O O Si Si O Si O Si O O O O Si O O Si O Si O O O Si Si O Si Si Si O Si O O O Si O O O O O O O O Si O O O O O Si O O Hf O Hf O O O O O O Hf O O O Hf Hf O Hf O O Hf Hf Hf O O Hf O Hf O O Hf Hf Hf O Hf O O O Hf O O Hf Hf Hf O O O O O O Hf O O Hf O O O O O O O O O O Hf O O Hf Hf O O O O O O O Dy O O C O O O C O C Dy O O C O O O C C O", "tags": "00001001110001000001110011011001110110111000011011000011100110111100100022121212221221212222211121112112212222112212212112211122222111111211111111111111111111111111111", "positions_angstrom": [[8.664, 9.329, 6.248], [10.185, 8.838, 6.187], [7.684, 6.596, 6.101], [7.259, 2.282, 8.527], [7.894, 9.411, 12.82], [2.057, 10.131, 6.169], [5.978, 1.662, 7.733], [2.602, 5.651, 11.343], [4.515, 7.393, 11.936], [2.779, 2.368, 9.097], [9.453, 3.037, 5.254], [3.985, 9.291, 7.644], [4.941, 5.082, 6.274], [10.011, 10.454, 9.447], [10.035, 4.465, 7.503], [1.264, 8.725, 8.233], [8.048, 9.364, 7.768], [1.68, 3.224, 8.3], [7.469, 8.053, 8.568], [3.496, 9.721, 12.501], [3.584, 7.308, 9.49], [1.87, 9.791, 12.258], [6.226, 5.941, 5.758], [8.746, 0.332, 5.638], [5.244, 4.343, 9.191], [3.915, 6.397, 10.814], [8.416, 2.32, 7.412], [9.075, 0.798, 10.491], [4.148, 3.168, 9.334], [5.539, 1.998, 6.187], [4.389, 0.881, 5.917], [0.25, 6.217, 12.368], [8.877, 8.115, 12.799], [7.782, 1.399, 9.752], [3.386, 0.126, 6.958], [2.164, 1.938, 10.509], [0.511, 4.959, 9.962], [2.026, 5.938, 6.122], [8.499, 10.353, 11.649], [4.812, 8.986, 11.84], [6.738, 3.717, 9.083], [6.88, 1.986, 5.265], [7.811, 8.13, 5.5], [4.512, 8.522, 8.945], [0.859, 4.606, 8.417], [10.018, 1.96, 11.09], [1.037, 2.114, 11.646], [1.22, 8.806, 6.611], [1.074, 5.134, 11.493], [5.076, 5.319, 10.464], [9.922, 4.499, 5.874], [8.8, 5.603, 5.479], [1.813, 5.718, 7.722], [5.887, 7.891, 8.427], [10.344, 7.543, 13.258], [1.093, 3.65, 12.208], [5.982, 9.293, 16.528], [4.932, 5.23, 7.878], [3.539, 5.602, 5.656], [1.56, 9.387, 10.704], [1.336, 0.81, 12.601], [0.9, 5.006, 5.358], [4.857, 9.436, 10.259], [0.444, 9.138, 9.566], [9.928, 7.902, 10.028], [8.057, 1.425, 16.824], [4.967, 3.49, 5.963], [1.839, 7.519, 5.868], [1.014, 8.71, 13.116], [8.409, 1.913, 5.84], [7.998, 6.759, 7.716], [3.024, 1.074, 8.202], [6.833, 5.433, 23.12], [7.945, 3.683, 22.83], [5.439, 10.851, 20.462], [10.666, 10.681, 22.632], [1.4, 3.796, 18.947], [8.276, 1.934, 24.644], [6.348, 7.275, 18.794], [5.467, 1.93, 24.596], [10.665, 3.676, 22.628], [4.169, 10.68, 24.219], [8.665, 8.86, 17.43], [2.697, 10.68, 22.827], [7.946, 10.685, 22.831], [4.829, 7.879, 17.255], [1.581, 1.93, 23.109], [6.52, 5.526, 20.931], [1.583, 8.93, 23.112], [3.025, 8.931, 24.642], [3.024, 1.933, 24.635], [9.421, 3.68, 24.217], [1.583, 5.429, 23.11], [10.662, 3.465, 20.414], [9.661, 1.69, 19.877], [1.442, 8.834, 20.953], [6.834, 8.934, 23.118], [8.83, 6.922, 19.699], [10.549, 7.346, 20.56], [8.953, 4.132, 19.584], [5.417, 10.683, 22.636], [5.209, 7.062, 20.544], [2.476, 5.439, 19.186], [9.42, 10.683, 24.219], [8.278, 5.432, 24.646], [2.467, 8.891, 18.884], [10.719, 1.931, 24.589], [5.467, 5.432, 24.595], [2.695, 7.18, 22.828], [6.831, 1.934, 23.12], [5.486, 1.52, 14.707], [4.011, 5.207, 20.549], [4.17, 7.18, 24.22], [4.167, 3.68, 24.219], [0.377, 0.272, 20.454], [10.664, 7.179, 22.628], [5.467, 8.93, 24.592], [3.0, 8.523, 17.03], [3.024, 5.43, 24.641], [9.474, 9.229, 20.371], [6.698, 1.988, 21.009], [9.423, 7.181, 24.22], [8.277, 8.937, 24.646], [1.403, 1.924, 21.077], [5.289, 3.538, 20.491], [6.524, 8.76, 20.981], [5.416, 7.181, 22.636], [10.719, 5.429, 24.585], [5.416, 3.681, 22.637], [2.696, 3.682, 22.824], [10.719, 8.926, 24.588], [1.145, 7.206, 18.784], [1.356, 10.469, 18.795], [6.977, 10.613, 19.127], [4.001, 9.228, 20.453], [7.695, 10.169, 16.184], [1.083, 5.517, 20.913], [7.945, 7.184, 22.836], [7.844, 8.795, 19.313], [7.65, 5.446, 18.857], [3.725, 7.169, 19.157], [4.055, 2.448, 13.078], [6.342, 3.835, 18.82], [4.162, 4.133, 15.53], [4.308, 1.895, 20.053], [3.46, 4.907, 17.534], [8.491, 5.727, 17.17], [7.855, 2.141, 18.779], [0.788, 2.829, 16.039], [10.241, 7.176, 14.806], [7.071, 4.837, 12.813], [4.851, 6.186, 16.33], [8.046, 10.08, 14.275], [6.276, 9.234, 12.512], [4.153, 5.029, 16.406], [6.733, 5.814, 13.452], [1.436, 10.364, 15.705], [10.018, 7.15, 16.844], [8.174, 6.683, 10.705], [0.44, 9.849, 16.039], [4.76, 1.991, 13.903], [2.398, 10.893, 15.36], [7.412, 3.85, 12.198], [4.523, 9.565, 18.962], [0.851, 3.959, 16.24], [8.595, 7.58, 10.028], [0.901, 5.117, 16.418]]}, "notes_on_the_results": {"known_limit": "Where our DFT code holds a lanthanide's 4f shell in the core, it uses pslibrary's PAW files with an added f projector. That projector was set by agreement with VASP, so a repeat in VASP isn't wholly independent. "}, "run_times": ["melt and quench of 2 cells with the learned potential PET-MAD, 64 runs (167 atoms): 2,157 to 5,094 s each on 4 vCPUs (AMD EPYC, Intel Xeon).", "r²SCAN relaxation in our DFT code, 122 runs (167 atoms): 182 to 1,385 s each on 16 vCPUs (AMD EPYC, Intel Xeon).", "HSE06 single point in our DFT code, 4 runs (167 atoms): 470 to 719 s each on 16 vCPUs (AMD EPYC).", "r²SCAN relaxation in our DFT code (167 atoms): 643 s on 16 vCPUs (AMD EPYC)."]}